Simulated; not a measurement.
{"formula": "BaAu4In3", "space_group": "P4/mmm", "property": "optical response and colour of a metal", "method": {"name": "r²SCAN", "program": "dft", "known_error": "In our tests on 21 metals, its reflectance near 633 nm missed the measured one by 4 percentage points in the median, but by 19 to 28 in copper, TiN and AuAl₂, and in an earlier test by 38 in VN."}, "notes": ["The spectrum is that of independent particles, without local fields or spin–orbit coupling. The free electrons' damping isn't calculated, but taken as 0.1 eV. The transitions between bands are smeared by 0.1 eV, and their lifetimes, which would smooth peaks and dips, are left out.", "A reflectance is a flat surface's at normal incidence, and the colour is that of its mirror reflection in daylight. They and ε are means over polarisations. The film is free-standing and has that mean ε, and the sunlight is AM1.5G. The sphere is far smaller than the wavelength, and a value for a range is a mean over photon energy.", "r²SCAN puts the filled d bands of Au too high, so any transitions from them begin too low, in a true metal by some tenths of an eV.", "The lowest plasmon is taken as the first energy at which ε₁ rises through zero with an ε₂ under 2, or under 5 if that zero is sharp. The strongest peak of energy loss can lie far higher. Over 8 eV ε₁ often grazes zero, so the plasmon can be many eV wide, and another zero could have counted. Its energy hasn't been tested against measurement."], "structure": {"cell": {"a": 5.079, "c": 7.862}, "sites": [["Ba", "1a", 0, 0, 0], ["Au", "4i", 0, 0.5, 0.3191], ["In", "1b", 0, 0, 0.5], ["In", "2h", 0.5, 0.5, 0.1888]], "relaxed_in": "r²SCAN", "starting_structure": "a calculated one from the Alexandria database"}, "values": {"unscreened_plasma_energy_of_free_electrons_eV": 5.11, "least_unscreened_plasma_energy_over_polarisations_eV": 4.02, "polarisation_of_plasmon_and_onset": "across c", "lowest_plasmon_eV": 9.64, "interband_onset_eV": null, "reflectance_percent": {"450 nm": 75, "550 nm": 74, "633 nm": 75, "650 nm": 76}, "permittivity_at_633_nm": {"ε1": -20, "ε2": 18}, "interband_ε2": {"0.5 eV": 44, "0.75 eV": 54, "1 eV": 49, "1.25 eV": 48, "1.5 eV": 39, "2 eV": 17, "3 eV": 4.6, "5 eV": 4.7}, "plasmonic_quality_−ε1/ε2_at_633_nm": 1.1, "colour_CIELAB": {"L*": 89, "a*": 1, "b*": 0, "C*": 1}, "sunlight_absorbed_by_an_opaque_piece_percent": 27, "daylight_through_a_10_nm_film_percent": 25, "width_of_hyperbolic_range_eV": 0.0, "absorption_of_a_small_sphere_in_water_um2_per_um3": {"400 to 700 nm": 15, "700 to 1350 nm": 3.2}, "mean_interband_ε2_from_800_to_2500_nm": 48}, "ground_state": {"method": "r²SCAN", "program": "dft", "energy_above_hull_meV_per_atom": 97, "magnetic_order": "none"}, "notes_on_the_results": {"notes": ["The free electrons' plasma energy is 5.11 eV (5.6 across c and 4.0 along c). The plasmon is given for light polarised across c, where the crystal conducts best. With the transitions between bands, the lowest plasmon lies at 9.64 eV, where that polarisation's ε₁ rises through zero and ε₂, with the free electrons' part, is 1.3.", "Up to 8 eV, the mean ε₂ of the transitions between bands has local peaks of 55 at 0.7 eV and 5.0 at 4.8 eV. For light polarised across c, the ε₂ of the transitions between bands is already over 1 at 0.3 eV, the lowest energy that is looked at, so no onset is given. A clear window, in which it stays under 1 just above the plasmon, is looked for only where the plasmon lies under 5 eV.", "At 633 nm, by axis, ε is −25 + 18i across c and −10 + 18i along c. Depending on the polarisation, it reflects 81% across c and 65% along c, a contrast of 16 points.", "Between 0.5 and 5 eV, a small sphere of it in water absorbs with its most prominent peak at 3.58 eV, where its cross-section for each volume is 116 μm² per μm³ and ε is −3.5 + 3.0i for the polarisation that absorbs most. The sphere's plasmon needs ε₁ near −3.5 and a small ε₂.", "From 4.25 eV to 4.45 eV, ε₁ is negative for one polarisation and positive for another, and that is the widest of several such stretches. But to count as hyperbolic it has to be larger in size than ε₂ in both, and no such range is 0.05 eV wide. Within that stretch it comes nearest at 4.32 eV, where ε is −1.2 + 4.5i across c and 0.28 + 4.3i along c."]}, "run_times": {"this_property": ["r²SCAN single point with independent-particle optics (8 atoms, 294 k-points, 147-point k-mesh for the optics, 127 bands, k·p interpolation between the k-points): 1.7 min on 4 vCPUs (Intel Xeon)."]}}